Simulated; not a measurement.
{"title": "BCl₃(g) → BCl₂* + Cl*, at neighbouring atoms of two dimers in one row (bare Si and bare Si) on otherwise H-covered Si(001)-2×1", "sort": "dissociative adsorption", "process": "epitaxy on Si from the vapour, or its doping, pretreatment or contamination", "equation": "BCl₃(g) → BCl₂* + Cl*", "surface": "H-covered Si(001)-2×1: rows of dimers, eight to a cell. Each dangling bond bears H, except at the reacting site. The site is neighbouring atoms of two dimers in one row (Si and Si), which are bare. What it costs to uncover a site isn't counted. In the equation, * marks a group on the surface.", "molecules": ["boron trichloride"], "series": [{"series": "dissociative adsorption, as the site changes (reaction: BCl₃(g) → BCl₂* + Cl*; crystal: Si; face: (001)-2×1; cover of the other sites: H)", "what_changes": "the site", "here": "at neighbouring atoms of two dimers in one row (bare Si and bare Si)"}, {"series": "dissociative adsorption, as the reaction changes (crystal: Si; face: (001)-2×1; cover of the other sites: H; at neighbouring atoms of two dimers in one row (bare Si and bare Si))", "what_changes": "the reaction", "here": "BCl₃(g) → BCl₂* + Cl*"}, {"series": "dissociative adsorption, as the site's atoms change (reaction: BCl₃(g) → BCl₂* + Cl*; crystal: Si; face: (001)-2×1; cover of the other sites: H; site: neighbouring atoms of two dimers in one row)", "what_changes": "the site's atoms", "here": "at neighbouring atoms of two dimers in one row (bare Si and bare Si)"}], "method": {"slab": "The slab has 7 atomic layers, and was built at the bulk's r²SCAN+rVV10 lattice constants. Its lowest two layers are held, as is the underside's ending of H. The top's reconstruction and cover were chosen, and weren't tested against others. For this record DFT relaxed all but the 64 held atoms of the slab's 158 (Si₁₁₂H₄₆), in a periodic cell of 15.37 by 15.37 Å at 90° (2.36 nm²) that is 25 Å high.", "dft": "Plane-wave PAW DFT in our DFT code, with a cutoff of 510 eV (around which the plane waves fade out), the single k-point (0.25, 0.25), Gaussian smearing of 0.02 eV and a dipole correction. Each gas is one molecule in a box, at the same cutoff. Structures were converged on r²SCAN+rVV10's own forces, to 0.03 eV/Å unless a doubt says otherwise, by our optimiser, in which a learned potential only chooses the next point. Each energy is then a single point with a search for lower electronic states, magnetic ones included. The values in HSE06-D3(BJ), rev-vdW-DF2, RPBE and ωB97M-V are such single points on r²SCAN+rVV10's structures, and not those methods' own minima or saddles. RPBE has no dispersion term, so can put a state that dispersion binds, as it does a large adsorbed molecule, far too high.", "search": "Paths were searched with the potential PET-MAD (PET-MAD-S 1.6, learned from r²SCAN without spin), with D3(BJ) added. From 2 choices of reacting atoms it relaxed 96 poses with the bonds half made, tried to climb from 2 of them to saddles, and drove the bonds from 10 other starts, and found 10 paths, repeats included. One of the lowest paths was then tried in DFT. A lower path, or another reaction altogether, may exist. Any barrier between the gas and the path's start wasn't searched for in DFT.", "zero_point_terms": "They are harmonic, from the vibrations of 13 atoms at and around the reacting bonds, with all the others held. Each is for r²SCAN+rVV10's own states, and needn't suit a method whose value is between others."}, "known_errors": ["This sort of step missed our check against measurements. Against 3 measured activation energies of hydrides' and HCl's sticking on Si(001) and Ge(001), with zero-point terms added and the lowest of our mechanisms for each, r²SCAN+rVV10 was off by 0.33 eV on average (98% of their mean size), and too low in each. On the same structures the error was 0.26 eV (77%) in HSE06-D3(BJ), 0.21 eV (62%) in rev-vdW-DF2, 0.19 eV (57%) in RPBE. An apparent activation energy of sticking is only a rough measure of the saddle's energy from the gas.", "In 94 random steps of this kind, a second search with two to four times the tries found a path more than 0.1 eV lower, or one with no barrier, in 6, where barriers averaged 1.0 eV. Six slower ones hadn't ended, and neither search can find a mechanism that wasn't among its routes.", "On our structures, mostly of non-metals, VASP's single points repeated 133 of r²SCAN+rVV10's barriers to 0.008 eV on average (1% of their mean size), and 159 reaction energies to 0.012 eV (1%). A finer k-mesh moved such values by under 0.01 eV on average (under 1%), and by 0.17 eV at most.", "Energies are electronic ones, extrapolated to no smearing, with no zero-point, thermal or entropy terms and no spin–orbit coupling. They hold for this slab and coverage, and the slab's size wasn't varied for this case."], "reacting_bonds": {"site_and_mechanism": "BCl₂ goes to a surface Si atom and Cl to the other", "bonds_to_form": ["B159–Si15", "Cl160–Si11"], "bonds_to_break": ["B159–Cl160"]}, "outcome": "No barrier was found along this path. DFT followed it downhill to the reacted state. It starts 0.27 eV below the reactants apart, with the gas's nearest atom 3.4 Å from one of the surface's.", "values": [{"quantity": "barrier from the path's start to its end", "definition": "No saddle was found, in r²SCAN+rVV10. The other methods didn't test that.", "eV": {"r²SCAN+rVV10": 0.0}}, {"quantity": "reaction energy", "definition": "The energy of the path's end less that of the reactants apart. It's negative where the step releases energy. The product is the minimum in which this path ends, and may not be the lowest.", "eV": {"r²SCAN+rVV10": -2.56, "HSE06-D3(BJ)": -2.7, "rev-vdW-DF2": -2.55, "RPBE": -1.86, "ωB97M-V": -2.95}, "agreement": "The slab's 4 methods with dispersion agree on the sign, and span 0.40 eV, or 16% of r²SCAN+rVV10's value. RPBE, without dispersion, has the same sign as r²SCAN+rVV10.", "zero_point_term_to_add_eV": {"r²SCAN+rVV10": 0.03}}], "states": {"about": "All of these are r²SCAN+rVV10's, unless a key names another method. An atom's number is its place in the cell, and a bonded neighbour is any atom within about 1.3 times the sum of the covalent radii, which at a saddle can be a mere contact. Energies count from the surface before the step, with any arriving gas far away. Stiff vibrations are the harmonic ones above 1300 cm⁻¹, of the atoms around the reacting bonds alone. Bader's charges are left out where their basins were doubtful, and on a slab with covalent bonds between like atoms, where their signs can mislead. Löwdin's are on another scale, and are too positive by the electrons that their orbitals miss, as their mean shows. Atoms' moments are Hirshfeld's. A slab's gap and edges are those of the whole thin slab at its k-points, surface states and underside included, so they aren't the material's own. Those points omit Γ, so they can overstate even the slab's gap, and serve only to compare states. Where a molecule has no bound empty level, its LUMO is a state of its box. The dipole is the whole cell's, and is positive where its positive end is on top.", "in_order": [{"state": "the surface before the step", "is": "a minimum", "stiff_vibrations_per_cm": [2157, 2160], "bonded_neighbours_Å": {"Si11": "Si27 2.34, Si23 2.34, Si12 2.40", "Si15": "Si31 2.34, Si27 2.34, Si16 2.40"}, "loewdin_charges_e": {"Si11": 0.03, "Si15": 0.02, "mean of all atoms": 0.04}, "moments_muB": {"cell": 0.0, "Si15": -0.57, "Si11": 0.57}, "gap_eV": {"r²SCAN+rVV10": 1.24, "HSE06-D3(BJ)": 1.55}, "band_edges_from_the_vacuum_eV": {"r²SCAN+rVV10": {"highest_filled": -5.13, "lowest_empty": -3.89}, "HSE06-D3(BJ)": {"highest_filled": -5.3, "lowest_empty": -3.74}}, "dipole_e_Å": 0.19}, {"state": "the arriving gas", "is": "a molecule of BCl₃", "lengths_Å": {"B159–Cl160": 1.74}, "bonded_neighbours_Å": {"B159": "Cl160 1.74, Cl161 1.74, Cl162 1.74", "Cl160": "B159 1.74"}, "loewdin_charges_e": {"B159": 0.2, "Cl160": 0.01, "mean of all atoms": 0.06}, "homo_lumo_gap_eV": {"r²SCAN+rVV10": 5.6, "HSE06-D3(BJ)": 6.52}}, {"state": "the path's start", "is": "no minimum, but the point from which DFT's free relaxation began, as the potential's search placed it", "energy_eV": -0.27, "lengths_Å": {"B159–Si15": 3.8, "Cl160–Si11": 3.9, "B159–Cl160": 1.74}}, {"state": "the path's end", "is": "a minimum", "energy_eV": -2.56, "lengths_Å": {"B159–Si15": 2.0, "Cl160–Si11": 2.08, "B159–Cl160": 4.09}, "stiff_vibrations_per_cm": [2162, 2165], "bonded_neighbours_Å": {"Si11": "Cl160 2.08, Si23 2.35, Si27 2.36, Si12 2.41", "Si15": "B159 2.00, Si27 2.36, Si31 2.38, Si16 2.40", "B159": "Cl162 1.75, Cl161 1.75, Si15 2.00", "Cl160": "Si11 2.08"}, "loewdin_charges_e": {"Si11": 0.37, "Si15": 0.14, "B159": -0.01, "Cl160": -0.24, "mean of all atoms": 0.04}, "gap_eV": {"r²SCAN+rVV10": 1.96, "HSE06-D3(BJ)": 2.42}, "dipole_e_Å": -0.01}]}, "structures": {"about": "Positions in Å of the reacting groups and the atoms that hold them, with the vacuum along +z. The slab is periodic in its plane, so two bonded atoms may be printed a cell apart. The minima and saddles are r²SCAN+rVV10's.", "the path's start": "Si11 8.42 7.68 14.94; Si12 10.82 7.68 14.99; Si15 8.42 11.54 14.96; Si16 10.82 11.54 15.00; Si23 7.79 5.76 13.76; Si27 7.76 9.61 13.80; Si31 7.79 13.46 13.77; B159 7.90 11.02 18.69; Cl160 8.66 9.48 18.39; Cl161 8.87 12.40 19.11; Cl162 6.16 11.16 18.62", "the path's end": "Si11 8.42 7.68 14.95; Si12 10.83 7.69 14.98; Si15 8.44 11.52 15.00; Si16 10.84 11.54 14.98; Si23 7.79 5.75 13.75; Si27 7.78 9.61 13.77; Si31 7.81 13.45 13.77; B159 7.72 11.71 16.86; Cl160 7.70 7.62 16.91; Cl161 8.58 12.71 18.01; Cl162 6.21 10.97 17.34"}, "run_times": ["relaxations with the learned potential PET-MAD and D3(BJ) (158 atoms): 51 s on 8 vCPUs (AMD EPYC).", "r²SCAN+rVV10 relaxation in our DFT code, with the learned potential PET-MAD choosing the steps, 6 runs (158 to 162 atoms): 43 to 413 s each on 16 vCPUs (AMD EPYC, Intel Xeon).", "r²SCAN+rVV10 single point in our DFT code, with a search for lower electronic states, 8 runs (158 to 162 atoms): 205 to 443 s each on 16 vCPUs (AMD EPYC, Intel Xeon).", "search for the step's paths with the learned potential PET-MAD and D3(BJ) (162 atoms): 834 s on 16 vCPUs (Intel Xeon).", "r²SCAN+rVV10 relaxation of a molecule in our DFT code, with the learned potential PET-MAD choosing the steps (4 atoms): 14 s on 8 vCPUs (AMD EPYC).", "r²SCAN+rVV10 single point of a molecule in our DFT code, with a search for lower electronic states (4 atoms): 15 s on 8 vCPUs (AMD EPYC).", "r²SCAN+rVV10 search for saddles and their ends in our DFT code, with the learned potential PET-MAD choosing the steps (162 atoms): 1,200 s on 16 vCPUs (Intel Xeon).", "rev-vdW-DF2 single point of a molecule in our DFT code, with a search for lower electronic states (4 atoms): 17 s on 8 vCPUs (AMD EPYC).", "RPBE single point of a molecule in our DFT code, with a search for lower electronic states (4 atoms): 9 s on 8 vCPUs (AMD EPYC).", "HSE06-D3(BJ) single point of a molecule in our DFT code, with a search for lower electronic states (4 atoms): 21 s on 8 vCPUs (AMD EPYC).", "ωB97M-V single point of a molecule in our DFT code, with a search for lower electronic states (4 atoms): 33 s on 8 vCPUs (AMD EPYC).", "rev-vdW-DF2 single point in our DFT code, with a search for lower electronic states, 2 runs (158 to 162 atoms): 102 to 177 s each on 16 vCPUs (AMD EPYC, Intel Xeon 6975P-C).", "RPBE single point in our DFT code, with a search for lower electronic states, 2 runs (158 to 162 atoms): 117 to 165 s each on 16 vCPUs (AMD EPYC, Intel Xeon).", "HSE06-D3(BJ) single point in our DFT code, with a search for lower electronic states (158 atoms): 20 s on one H200.", "ωB97M-V single point in our DFT code, with a search for lower electronic states (158 atoms): 78 s on one H200.", "HSE06-D3(BJ) single point in our DFT code, with a search for lower electronic states (162 atoms): 24 s on one H100.", "ωB97M-V single point in our DFT code, with a search for lower electronic states (162 atoms): 85 s on one H100.", "r²SCAN+rVV10 force constants by finite differences in our DFT code, 2 runs (158 to 162 atoms): 1,454 to 2,165 s each on 16 vCPUs (AMD EPYC, Intel Xeon).", "r²SCAN+rVV10 force constants by finite differences in our DFT code (4 atoms): 60 s on 8 vCPUs (AMD EPYC)."]}